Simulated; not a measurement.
{"material": "amorphous In₅₉Hf₂₄Si₁₇ oxide", "nominal_atomic_percent": {"Hf": 8.87, "In": 21.81, "O": 63.03, "Si": 6.28}, "how_its_cells_were_made": "The learned potential PET-MAD-S 1.6 cooled 6 melts of about 101 atoms (starting temperature 4000 to 4400 K) at 88 to 98 K/ps, with its pressure corrected to DFT's, to 45% of their starting temperature, and then to 300 K in a few ps. VASP, in r²SCAN+rVV10 without spin, then relaxed each glass's atoms and volume at 0 K. Springs kept the hot anions from pairing. So fast a quench leaves more disorder than a real glass has, and the composition may really crystallise or unmix.", "cell": "Number 1 of 5. One cell's values scatter about the glass's.", "atoms_in_the_cell": {"Hf": 9, "In": 22, "O": 63, "Si": 6}, "structure": {"method": "A learned potential's quench, last relaxed in r²SCAN+rVV10 by our DFT code.", "cubic_cell_side_angstrom": 10.961, "positions_angstrom": {"Hf": [[2.45, 7.83, 10.62], [4.67, 10.44, 5.15], [7.25, 9.69, 8.87], [5.08, 4.41, 6.76], [5.94, 2.28, 9.84], [10.04, 7.98, 9.4], [4.42, 4.84, 1.19], [6.54, 5.74, 9.88], [7.85, 8.59, 6.06]], "In": [[1.03, 5.06, 10.29], [10.1, 3.27, 4.77], [0.25, 7.16, 4.27], [1.8, 8.58, 7.05], [1.1, 1.83, 1.25], [1.54, 4.33, 2.7], [2.64, 9.44, 2.66], [10.52, 8.73, 1.43], [10.15, 10.66, 7.79], [3.2, 0.33, 10.42], [7.85, 5.43, 4.79], [4.31, 1.7, 2.21], [6.72, 2.65, 3.84], [4.64, 7.9, 8.0], [0.85, 2.3, 8.3], [1.44, 5.02, 6.45], [1.67, 1.33, 5.2], [8.21, 0.42, 0.16], [8.94, 3.63, 1.18], [7.8, 1.73, 7.17], [8.11, 6.92, 1.79], [5.4, 8.61, 0.47]], "O": [[7.78, 2.42, 10.85], [3.67, 9.02, 6.36], [0.55, 7.05, 10.51], [2.26, 0.98, 7.31], [9.85, 1.72, 8.01], [6.66, 10.08, 10.77], [1.36, 9.26, 0.7], [7.88, 6.59, 6.59], [4.68, 9.41, 3.3], [0.52, 5.04, 4.35], [6.97, 0.78, 8.84], [2.85, 3.2, 1.47], [5.27, 5.86, 8.09], [5.05, 7.05, 4.14], [9.67, 8.77, 5.07], [9.4, 4.72, 6.26], [4.05, 1.74, 9.0], [5.15, 1.27, 4.05], [8.66, 4.11, 3.28], [5.0, 1.25, 0.31], [8.65, 8.41, 8.02], [0.18, 4.01, 0.95], [8.05, 5.34, 0.44], [9.01, 7.96, 0.14], [3.59, 8.08, 1.29], [8.29, 10.55, 6.8], [0.73, 2.95, 6.15], [5.65, 6.32, 0.77], [7.53, 7.3, 4.03], [0.46, 10.52, 5.92], [2.72, 7.37, 8.59], [8.25, 2.36, 5.29], [6.15, 4.33, 5.12], [3.39, 5.35, 3.02], [6.27, 7.78, 9.6], [10.11, 7.01, 2.54], [9.97, 1.66, 1.61], [4.87, 0.76, 6.68], [2.36, 7.55, 3.95], [0.52, 9.4, 3.41], [7.68, 1.26, 2.57], [10.08, 6.22, 8.4], [6.67, 8.41, 2.1], [3.55, 3.11, 6.72], [3.81, 9.38, 9.9], [5.35, 4.16, 10.36], [6.19, 9.05, 7.26], [9.21, 10.22, 9.67], [3.41, 5.64, 5.68], [2.84, 10.87, 4.38], [2.82, 5.76, 0.15], [6.14, 3.06, 7.79], [7.9, 4.94, 8.63], [5.54, 3.51, 2.26], [6.5, 9.41, 4.75], [0.49, 9.22, 8.51], [0.74, 7.0, 6.26], [1.37, 4.29, 8.45], [0.9, 2.39, 3.47], [9.84, 0.41, 4.09], [1.36, 1.42, 10.17], [2.7, 0.42, 1.6], [9.12, 10.24, 1.8]], "Si": [[3.55, 6.45, 4.23], [3.77, 1.64, 7.42], [10.58, 10.02, 4.62], [9.14, 0.66, 2.65], [5.98, 8.32, 3.58], [8.87, 5.61, 7.53]]}}, "density": {"method": "The volume that VASP's r²SCAN+rVV10 gave after the learned potential's quench.", "known_error": "It was 4% from the measured density (root mean square) in 45 oxide glasses and dense films.", "g_per_cm3": 6.69}, "thermal_conductivity": {"method": "Calculated by the harmonic theory of Allen and Feldman, in r²SCAN+rVV10 without spin, by our plane-wave PAW DFT code. That relaxed the cell's atoms again at its volume, to 0.003 eV/Å, and found its force constants by perturbation theory, at 500 eV and Γ. They were interpolated to 4×4×4 wavevectors, with the long-ranged forces of the Born charges. A mode's diffusivity sums its couplings to the others by the heat flux, and we gave that sum's delta function a Gaussian's standard deviation of 1.1 meV, which is four spacings of the lower half of the modes. The modes have Bose–Einstein statistics, and the structure is frozen at every temperature. Anharmonicity, the long free paths of sound waves, any electrons' heat and a film's interfaces are left out.", "known_error": "It usually reads low, and it failed its check on films. For about 55 bulk oxide glasses at room temperature, it gave a median 0.8 of the measured value, and 0.65 to 1.1 for eight in ten. About a quarter of those were measured as diffusivities, which we multiplied by our own heat capacities. For 19 oxide and nitride films the median was 0.8 too, but that range was 0.5 to 1.6, and it predicted the changes between one laboratory's films no better than assuming none. In–Zn and In–Ga–Zn oxides read 0.45 to 0.75, and no oxide of Hf or Zr could be checked. Other temperatures are nearly unchecked, and the cold values can be much lower still, as Si₃N₄'s was at 100 K.", "at_300_k_w_per_m_k": 0.703, "along_x_y_and_z_at_300_k_w_per_m_k": [0.683, 0.708, 0.716], "by_temperature_w_per_m_k": {"100 K": 0.392, "150 K": 0.513, "200 K": 0.599, "250 K": 0.659, "300 K": 0.703, "400 K": 0.756, "500 K": 0.787, "600 K": 0.805}}, "dielectric_response": {"method": "Perturbation theory in r²SCAN+rVV10 by our DFT code, on a shifted 2×2×2 mesh, with the ions' part from the harmonic modes at Γ. One soft mode can dominate that part in a cell.", "known_error": "These weren't themselves checked against measurements. In 356 oxide cells both constants were a median 2% above those of a method in VASP, whose static constant erred by about 25% against measured oxides. That one was 1.6 to 1.8 times too high for five of nine films with much La or Zr, and only 0.4 to 0.6 of the four highest measured constants, those of Nb₂O₅, SrTa₂O₆, LaLuO₃ and a bismuth borate.", "electronic_dielectric_constant": 3.98, "static_dielectric_constant": 13.8, "mean_born_charges_e": {"Hf": 4.85, "In": 3.26, "O": -2.15, "Si": 3.4}}, "notes_on_the_results": {"remarks": ["One melt gave no relaxation. The relaxation stalled."]}, "run_times": ["r²SCAN+rVV10 relaxation, perturbation theory with a field and Allen–Feldman sums in our DFT code (100 atoms): 714 s on 16 vCPUs (AMD EPYC)."]}